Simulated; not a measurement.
{"material": "amorphous SiO₂/largely crystalline HfO₂ with an oxide layer of 75% V and 25% Ge", "family": "dipole layers between amorphous silica and largely crystalline hafnia", "design": {"dopant": "Ge", "codopant": "V", "share": 75}, "added_cations_1e14_per_cm2": {"Ge": 1.81, "V": 5.44}, "method": "Learned potentials made this structure. NEP89 quenched the two films, and PET-MAD relaxed them, and then, with every mass set to 25 u, melted the middle of the stack at 5000 K, held it at 3200 K for 4.5 ps, cooled it to 1400 K in 9 ps and then to 100 K, and relaxed it. r²SCAN at 500 eV (PAW, Γ point, dipole correction) then relaxed it for up to 12 steps, towards 0.12 eV/Å. Atoms tagged 0 stayed where the potentials put them, and those tagged 2 moved as one body. The undoped stacks' and crystalline oxides' values were calculated beforehand in the DFT code, with the same PAW files. A threshold shift is the vacuum step of a blank, which is the same stack with a layer of HfO₂, less this stack's.", "check_against_measurements": "This method missed its check: for six elements, differences between mean shifts were 0.32 V off, where 0.25 was allowed and predicting no change gives 0.44. That supports a large change's direction, and not its size. The other quantities are unchecked. No measured shift was compared for Ge. No measured shift was compared for V.", "limits": "There is no silicon channel, gate metal or fixed charge, and the layer was put at the interface by hand. The potentials have no explicit long-range electrostatics. PET-MAD's energies favour large dipoles more than r²SCAN's do, so it probably exaggerates differences between layers. The slab's free faces can set its gap. The melt's height is fixed by an assumed volume for each oxide, which the added thickness mostly repeats.", "note": "This is one small glass. Its step scatters from glass to glass by 0.6 to 1.2 V, depending on the layer, so only the mean of many is a prediction. A state's shares are as the DFT code divides it among the atoms, and another division would give other shares.", "zero_of_the_shifts": "The blank only adds HfO₂ to HfO₂, which should shift nothing, yet its vacuum step lies 0.26 ± 0.05 V from that of the stack with no layer, for an unknown cause. So the zero of these shifts is unsure by about that much, and those from the blank were mostly more negative than the measured ones.", "threshold_shift_of_all_cells_V": {"mean": -0.283, "standard_error": 0.065, "cells": 126, "mean_from_the_stack_with_no_layer": -0.012}, "r2SCAN": {"vacuum_step_hafnia_less_silica_eV": -2.435, "slab_gap_eV": 2.258, "highest_filled_state_shares": {"O": 0.97, "Si": 0.03, "Hf": 0.0, "Ge": 0.0, "V": 0.0}, "lowest_empty_state_shares": {"O": 0.27, "Si": 0.0, "Hf": 0.01, "Ge": 0.0, "V": 0.72}, "threshold_shift_V": 1.332, "largest_force_left_eV_per_angstrom": 0.112, "dopants": {"Ge": {"effective_coordination_number": 4.03, "oxygen_bond_angstrom": 1.777, "share_of_its_oxygens_on_Si": 0.0, "share_of_its_oxygens_on_Hf": 0.44}, "V": {"effective_coordination_number": 3.7, "oxygen_bond_angstrom": 1.713, "share_of_its_oxygens_on_Si": 0.1, "share_of_its_oxygens_on_Hf": 0.33}}, "Si_O_Si_bridges": 47, "oxygens_on_one_Si": 2, "O_O_bonds": 0}, "structure_from_the_learned_potentials": {"cell_angstrom": [10.5, 10.5, 30.0], "elements": "O Si O Si O O Si Si O Si O Si O O O O Si O O O O Si Si O O O Si O O O O O Si O O O O Si O O O O Si O O Si Si Si O O O Si O O Si O O O O O O Si Si O O O O O Si Si Si Si O O O O O Hf O Hf O Hf O O O O Hf O O O Hf O O O Hf Hf O O O O O Hf O O O Hf O O O O O Hf Hf Hf Hf Hf Hf O O Hf O O O O Hf Hf O Hf O O Hf O Hf O O O O Hf Hf Hf O O O O O O Ge O Ge O O O O O O O V O O V V O O O O V O O V O V", "tags": "110001111000001110101000011001101010100010010100000011001001111111111100121211121111221212211211111221221222122112122122212212122222111122121211111111111111111111111111111", "positions_angstrom": [[2.912, 0.276, 13.088], [6.994, 2.195, 11.281], [5.775, 4.204, 5.619], [0.482, 7.724, 6.263], [7.397, 4.171, 7.629], [2.882, 3.866, 10.051], [5.589, 10.37, 10.787], [4.34, 7.995, 11.813], [7.006, 3.444, 12.276], [7.151, 4.893, 6.183], [1.87, 5.605, 8.498], [2.647, 4.184, 8.508], [4.549, 8.046, 6.521], [10.038, 4.964, 7.494], [7.033, 2.625, 9.72], [6.976, 5.292, 10.519], [6.309, 6.6, 9.893], [0.224, 9.252, 5.718], [7.517, 7.695, 9.834], [6.677, 8.81, 7.634], [5.655, 1.315, 11.474], [1.114, 0.074, 6.171], [10.056, 5.0, 5.863], [2.691, 8.866, 8.424], [0.391, 0.531, 7.539], [1.219, 4.95, 11.925], [2.559, 4.046, 11.628], [0.072, 7.45, 7.838], [1.223, 1.496, 5.39], [10.174, 5.781, 9.993], [0.346, 0.995, 12.254], [8.544, 4.627, 5.359], [2.972, 9.564, 9.865], [0.797, 4.043, 5.383], [2.359, 2.53, 12.071], [3.434, 2.932, 5.674], [6.959, 10.211, 9.948], [5.918, 7.465, 7.152], [4.088, 4.281, 7.773], [10.306, 6.548, 5.381], [4.119, 7.212, 13.208], [8.363, 1.619, 7.724], [0.286, 5.98, 8.519], [9.932, 3.297, 11.096], [2.669, 10.062, 6.224], [7.339, 4.997, 12.078], [9.507, 0.617, 8.347], [7.537, 9.067, 8.979], [5.611, 6.534, 8.444], [2.092, 7.518, 6.211], [8.942, 9.605, 8.451], [4.738, 3.371, 6.577], [8.284, 1.335, 11.754], [9.957, 1.13, 9.782], [7.131, 2.637, 8.114], [1.788, 3.089, 7.636], [8.919, 5.388, 12.254], [5.706, 2.26, 7.347], [6.842, 6.506, 6.215], [6.294, 5.716, 13.106], [4.446, 10.21, 9.666], [9.776, 1.688, 11.267], [4.672, 5.681, 13.349], [5.081, 6.939, 10.855], [3.834, 4.726, 12.356], [2.986, 8.426, 11.037], [5.358, 9.25, 11.925], [2.084, 0.268, 10.494], [1.952, 0.971, 11.984], [10.19, 4.87, 11.351], [1.808, 2.898, 5.999], [3.081, 8.616, 6.858], [8.92, 0.127, 20.98], [1.976, 8.975, 24.637], [8.711, 2.563, 20.286], [5.476, 8.973, 24.633], [6.985, 3.318, 15.705], [0.332, 6.886, 20.485], [8.909, 7.882, 20.545], [3.727, 2.576, 24.2], [0.57, 3.28, 19.94], [3.845, 1.478, 20.581], [3.436, 3.167, 19.695], [3.549, 8.23, 18.945], [3.729, 4.045, 22.809], [7.228, 4.044, 22.818], [5.382, 4.052, 19.382], [1.985, 6.532, 24.582], [1.992, 8.104, 20.854], [0.226, 4.048, 22.821], [7.226, 2.571, 24.204], [0.085, 0.262, 19.034], [5.597, 7.862, 20.462], [8.976, 6.531, 24.589], [3.688, 6.844, 20.48], [0.023, 1.49, 20.558], [5.427, 0.087, 20.953], [0.378, 8.256, 18.952], [2.028, 5.507, 20.838], [1.98, 3.724, 24.629], [7.23, 1.319, 22.618], [5.279, 9.378, 19.145], [3.734, 6.573, 22.623], [0.218, 1.322, 22.623], [0.271, 5.574, 18.886], [5.479, 5.162, 23.106], [0.224, 9.294, 22.824], [7.229, 6.572, 22.627], [4.697, 2.305, 13.746], [3.725, 9.293, 22.817], [8.974, 3.722, 24.637], [9.262, 4.234, 19.299], [2.006, 4.36, 18.818], [3.728, 7.824, 24.21], [1.957, 9.522, 19.228], [0.226, 7.827, 24.217], [8.976, 5.163, 23.113], [1.944, 0.463, 20.886], [5.477, 1.279, 24.569], [7.226, 7.824, 24.214], [3.725, 1.318, 22.618], [7.26, 5.016, 19.146], [7.228, 9.291, 22.819], [5.478, 6.529, 24.583], [9.047, 9.325, 19.103], [0.225, 2.575, 24.207], [5.616, 2.628, 20.824], [5.477, 10.407, 23.1], [0.228, 6.574, 22.632], [8.974, 8.974, 24.641], [1.975, 10.41, 23.106], [5.474, 3.721, 24.63], [7.258, 6.626, 20.449], [9.248, 9.237, 17.077], [1.672, 2.747, 17.668], [9.055, 5.424, 20.984], [1.974, 1.283, 24.574], [8.974, 10.411, 23.107], [7.148, 1.309, 20.413], [1.979, 5.164, 23.107], [5.462, 5.403, 20.988], [8.972, 1.28, 24.58], [5.134, 10.105, 14.422], [8.069, 5.999, 16.243], [9.216, 3.637, 17.378], [2.571, 1.878, 15.201], [6.221, 2.129, 16.75], [7.19, 10.272, 19.076], [1.558, 1.483, 16.547], [4.84, 1.186, 16.233], [7.081, 8.426, 15.556], [1.754, 10.204, 17.092], [2.535, 5.266, 16.881], [5.437, 6.572, 16.88], [6.444, 2.334, 18.499], [0.282, 8.956, 14.869], [8.475, 4.226, 15.952], [4.371, 5.199, 14.882], [5.295, 9.268, 17.137], [4.174, 5.257, 16.602], [0.091, 9.812, 16.18], [9.446, 4.069, 14.723], [3.898, 5.516, 18.923], [4.859, 3.835, 17.242], [7.424, 7.699, 18.429], [6.078, 9.974, 15.814], [10.473, 1.057, 15.857], [3.746, 0.252, 19.021], [7.023, 7.226, 16.78], [7.252, 0.674, 16.241], [3.938, 1.105, 14.39]]}, "structure_after_r2SCAN": {"cell_angstrom": [10.5, 10.5, 30.0], "elements": "O Si O Si O O Si Si O Si O Si O O O O Si O O O O Si Si O O O Si O O O O O Si O O O O Si O O O O Si O O Si Si Si O O O Si O O Si O O O O O O Si Si O O O O O Si Si Si Si O O O O O Hf O Hf O Hf O O O O Hf O O O Hf O O O Hf Hf O O O O O Hf O O O Hf O O O O O Hf Hf Hf Hf Hf Hf O O Hf O O O O Hf Hf O Hf O O Hf O Hf O O O O Hf Hf Hf O O O O O O Ge O Ge O O O O O O O V O O V V O O O O V O O V O V", "tags": "110001111000001110101000011001101010100010010100000011001001111111111100121211121111221212211211111221221222122112122122212212122222111122121211111111111111111111111111111", "positions_angstrom": [[2.788, 0.224, 13.131], [6.965, 2.189, 11.282], [5.775, 4.204, 5.619], [0.482, 7.724, 6.263], [7.397, 4.171, 7.629], [2.86, 3.851, 10.054], [5.571, 10.353, 10.827], [4.323, 7.988, 11.835], [6.962, 3.43, 12.289], [7.151, 4.893, 6.183], [1.87, 5.605, 8.498], [2.647, 4.184, 8.508], [4.549, 8.046, 6.521], [10.038, 4.964, 7.494], [7.013, 2.616, 9.721], [6.941, 5.289, 10.55], [6.316, 6.603, 9.892], [0.224, 9.252, 5.718], [7.541, 7.673, 9.805], [6.677, 8.81, 7.634], [5.632, 1.308, 11.499], [1.114, 0.074, 6.171], [10.056, 5.0, 5.863], [2.691, 8.866, 8.424], [0.391, 0.531, 7.539], [1.185, 4.914, 11.936], [2.524, 4.017, 11.624], [0.072, 7.45, 7.838], [1.223, 1.496, 5.39], [10.164, 5.769, 9.994], [0.298, 0.998, 12.263], [8.544, 4.627, 5.359], [2.953, 9.543, 9.875], [0.797, 4.043, 5.383], [2.344, 2.497, 12.074], [3.434, 2.932, 5.674], [6.937, 10.167, 9.987], [5.918, 7.465, 7.152], [4.088, 4.281, 7.773], [10.306, 6.548, 5.381], [4.081, 7.18, 13.217], [8.363, 1.619, 7.724], [0.286, 5.98, 8.519], [9.89, 3.29, 11.08], [2.669, 10.062, 6.224], [7.3, 4.982, 12.105], [9.507, 0.617, 8.347], [7.537, 9.067, 8.979], [5.611, 6.534, 8.444], [2.092, 7.518, 6.211], [8.942, 9.605, 8.451], [4.738, 3.371, 6.577], [8.253, 1.332, 11.759], [9.946, 1.117, 9.788], [7.131, 2.637, 8.114], [1.788, 3.089, 7.636], [8.886, 5.361, 12.267], [5.706, 2.26, 7.347], [6.842, 6.506, 6.215], [6.238, 5.668, 13.159], [4.426, 10.193, 9.711], [9.738, 1.685, 11.261], [4.611, 5.644, 13.371], [5.108, 6.982, 10.868], [3.799, 4.69, 12.362], [2.971, 8.4, 11.046], [5.306, 9.269, 11.998], [2.054, 0.237, 10.512], [1.898, 0.95, 11.986], [10.156, 4.86, 11.348], [1.808, 2.898, 5.999], [3.081, 8.616, 6.858], [8.574, 0.052, 21.135], [1.62, 8.901, 24.792], [8.373, 2.484, 20.429], [5.12, 8.899, 24.788], [6.675, 3.264, 15.812], [-0.02, 6.793, 20.63], [8.553, 7.795, 20.694], [3.371, 2.501, 24.354], [0.235, 3.176, 20.025], [3.495, 1.396, 20.727], [3.081, 3.071, 19.815], [3.214, 8.148, 19.1], [3.373, 3.971, 22.963], [6.872, 3.97, 22.972], [5.021, 3.979, 19.522], [1.629, 6.458, 24.736], [1.641, 8.019, 21.0], [-0.13, 3.974, 22.975], [6.87, 2.497, 24.358], [-0.257, 0.185, 19.189], [5.245, 7.78, 20.629], [8.62, 6.457, 24.743], [3.339, 6.746, 20.625], [-0.323, 1.412, 20.706], [5.082, 0.012, 21.108], [0.024, 8.177, 19.11], [1.671, 5.42, 21.002], [1.624, 3.65, 24.784], [6.874, 1.244, 22.772], [4.945, 9.29, 19.3], [3.378, 6.499, 22.778], [-0.138, 1.248, 22.777], [-0.058, 5.488, 19.026], [5.123, 5.088, 23.26], [-0.132, 9.219, 22.978], [6.873, 6.497, 22.781], [4.496, 2.246, 13.889], [3.369, 9.219, 22.971], [8.618, 3.648, 24.792], [8.914, 4.152, 19.442], [1.672, 4.267, 18.909], [3.372, 7.75, 24.364], [1.618, 9.431, 19.391], [-0.13, 7.752, 24.371], [8.62, 5.089, 23.268], [1.597, 0.376, 21.043], [5.121, 1.205, 24.724], [6.87, 7.749, 24.368], [3.369, 1.244, 22.772], [6.906, 4.948, 19.314], [6.872, 9.216, 22.973], [5.122, 6.455, 24.737], [8.698, 9.26, 19.27], [-0.131, 2.501, 24.362], [5.253, 2.555, 20.966], [5.121, 10.333, 23.255], [-0.128, 6.5, 22.786], [8.618, 8.9, 24.796], [1.619, 10.336, 23.26], [5.118, 3.647, 24.784], [6.903, 6.548, 20.604], [8.883, 9.19, 17.25], [1.385, 2.687, 17.726], [8.72, 5.339, 21.131], [1.618, 1.209, 24.728], [8.618, 10.337, 23.261], [6.797, 1.247, 20.563], [1.623, 5.09, 23.262], [5.092, 5.32, 21.138], [8.616, 1.206, 24.735], [4.891, 10.043, 14.567], [7.602, 5.97, 16.476], [8.875, 3.62, 17.505], [2.281, 1.745, 15.28], [5.882, 2.112, 16.891], [6.846, 10.217, 19.238], [1.273, 1.387, 16.635], [4.535, 1.11, 16.385], [6.815, 8.395, 15.668], [1.417, 10.124, 17.246], [2.279, 5.191, 16.914], [5.01, 6.56, 17.009], [6.117, 2.282, 18.648], [-0.062, 8.874, 15.075], [8.112, 4.228, 16.096], [4.22, 5.157, 14.904], [5.097, 9.161, 17.295], [3.902, 5.172, 16.61], [-0.258, 9.755, 16.364], [9.082, 4.161, 14.859], [3.522, 5.422, 19.072], [4.592, 3.779, 17.341], [7.028, 7.644, 18.608], [5.842, 9.929, 15.956], [10.162, 0.996, 15.985], [3.412, 0.164, 19.176], [6.596, 7.246, 16.947], [6.957, 0.664, 16.395], [3.713, 1.035, 14.493]]}, "run_times": ["melt and quench of 2 cells with the learned potential PET-MAD, 64 runs (171 atoms): 2,425 to 5,981 s each on 4 vCPUs (AMD EPYC, Intel Xeon).", "r²SCAN relaxation, 128 runs (171 atoms): 120 to 1,253 s each on 16 vCPUs (AMD EPYC, Intel Xeon).", "HSE06 single point, 4 runs (171 atoms): 640 to 1,909 s each on 16 vCPUs (AMD EPYC, Intel Xeon)."]}